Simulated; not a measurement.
{"formula": "Ba2DyReO6", "space_group": "Fm-3m", "property": "relaxed structure and formation energy", "method": {"name": "r²SCAN", "program": "our DFT code", "known_error": "On compounds of trivalent lanthanides with 4f in the core in our tests, it missed measured volumes by 1.5% and five formation enthalpies by 0.1 eV per atom on average. Its competing phases and elements may have used one too. Put on one zero, their energies agreed within 0.13 meV per atom in nine of ten, but about one magnetic run in fifty ended in another state."}, "notes": ["A learned potential took the relaxation's first steps, and DFT finished it. No distortion of lower symmetry was looked for, except any that an order of spins or orbitals brings, so the crystal may be unstable against one.", "The values with spin–orbit coupling rest on a further run, with no atom moved and the spins started along c. All the others leave it out. In our tests on six compounds, our DFT code and VASP differed by 0.01 eV per atom on average in the coupling's effect on the formation energy. The coupling's change in the states at the Fermi level is from a coarse mesh of k-points, which in our tests left it up to 0.06 per eV per atom off.", "The hull is built from a list of measured and predicted phases of these elements, in the same method. Most of those were relaxed by a learned potential and then loosely by DFT, which in a few left the potential's cell as it was.", "The states at the Fermi level are averaged over about 0.1 eV.", "Our list of phases has no other structure of this formula, so none was compared.", "Dy is calculated as trivalent, with its 4f electrons held in the core, so their moment and levels are left out. Its PAW file is pslibrary's, regenerated with an added f projector that was set by agreement with VASP.", "Without a U, r²SCAN can turn an insulating oxide or halide with moments into a metal.", "Its values with spin–orbit coupling are our DFT code's without it, plus the changes that VASP finds in r²SCAN, since our DFT code can't add it with our PAW files that hold 4f electrons in the core.", "The magnetic orders were compared without spin–orbit coupling, which is strong on Re, and can change which is lowest.", "r²SCAN can give a metal moments that are too large, or that the real one lacks, and can choose the wrong order."], "caution": "Some of these results are doubtful; see the notes after them.", "values": {"formation_energy_eV_per_atom": -2.934, "energy_above_hull_meV_per_atom": 0, "band_gap_eV": 0.0, "states_at_fermi_level_per_eV_per_atom": 0.41, "unenhanced_sommerfeld_coefficient_mJ_per_K2_per_mol_of_atoms": 0.97, "density_g_per_cm3": 8.12, "volume_Å3_per_atom": 14.72, "magnetic_order_without_4f_moments": "antiferromagnetic", "kind_of_order_is_decided_in_this_method": true, "net_moment_without_4f_moments_μB_per_formula_unit": 0.0, "formation_energy_with_spin_orbit_eV_per_atom": -2.922, "band_gap_with_spin_orbit_eV": 0.0, "states_at_fermi_level_with_spin_orbit_per_eV_per_atom": 0.29, "dimensions_of_bonding": 3, "is_polar": false, "nearest_neighbours_Å": {"Re–O": 1.96, "Dy–O": 2.23, "Ba–O": 2.97}, "neighbours": {"Ba": "12 O at 2.97 Å [BaO₁₂ cuboctahedron]", "Dy": "6 O at 2.23 Å [DyO₆ octahedron]", "Re": "6 O at 1.96 Å [ReO₆ octahedron]", "O": "1 Re at 1.96 Å, 1 Dy at 2.23 Å and 4 Ba at 2.97 Å"}, "shortest_distances_of_other_pairs_Å": {"Ba–Dy": 3.63, "Ba–Re": 3.63}, "lowest_mixture_of_other_formulas": [{"formula": "Ba11Re4O24", "space_group": "I4_1/a", "share_of_atoms": 0.624, "formation_energy_eV_per_atom": -2.668, "structure_is_by_analogy": true}, {"formula": "Dy2O3", "space_group": "Ia-3", "share_of_atoms": 0.24, "formation_energy_eV_per_atom": -3.904, "structure_is_from": "the Materials Project"}, {"formula": "Ba6DyRe3O18", "space_group": "C2/m", "share_of_atoms": 0.112, "formation_energy_eV_per_atom": -2.729, "structure_is_by_analogy": true}, {"formula": "Re", "share_of_atoms": 0.024}], "energy_above_that_mixture_meV_per_atom": -26}, "structure": {"cell": {"a": 8.381}, "sites": [["Ba", "8c", 0.25, 0.25, 0.25], ["Dy", "4a", 0, 0, 0], ["Re", "4b", 0.5, 0.5, 0.5], ["O", "24e", 0.2657, 0, 0]], "relaxed_in": "r²SCAN", "before_relaxation": {"source": "a calculated one from the Open Quantum Materials Database", "space_group": "Fm-3m", "cell": {"a": 8.38}, "sites": [["Ba", "8c", 0.25, 0.25, 0.25], ["Dy", "4a", 0, 0, 0], ["Re", "4b", 0.5, 0.5, 0.5], ["O", "24e", 0.265, 0, 0]]}}, "notes_on_the_results": {"notes": ["The formation energy is relative to bcc Ba, hcp Dy (with weak ferromagnetic 5d moments in r²SCAN; another order or stacking of that metal may lie slightly lower), hcp Re and O₂ molecules.", "The relaxed crystal is itself among the listed phases, one from the Materials Project, and the Materials Project or the COD lists a sample in its space group.", "Formation energies here have false steps from one lanthanide to the next. In our tests against measurement, and relative to La₂O₃, the sesquioxides in plain r²SCAN are bound too weakly by 0.4 eV for each Pr, 0.25 for Nd and 0.1 for Sm, and too strongly for Tb to Tm. The steps are smaller in alloys. The energy above the hull mostly cancels these steps. These calculations overstate the lanthanides' contraction. In our r²SCAN tests against measured cells, insulators' volumes were typically 2% too large with Pr or Nd and 1 to 2% too small with Dy to Tm, against 0.5% too large with Y, La or Lu.", "The Re ions lie on a symmetry axis and, by a rough count from the net moment, may have their d level partly filled. Uniform strains that split it led to no clearly lower state, but no run started from a Jahn–Teller distortion that alternates from ion to ion. So r²SCAN could have missed a gap that needs such a distortion, or an order of the orbitals or charges."]}, "run_times": {"relaxation_and_ground_state": ["Our DFT code, r²SCAN single point, 12 runs: from 6 s (10 atoms, 6×6×6 k-mesh, light settings) to 25 s (20 atoms, 108 k-points, spin-polarised, light settings) on 4 vCPUs (AMD EPYC), summing to 2.1 min.", "Our DFT code, r²SCAN single point, 6 runs (spin-polarised): from 8 s (20 atoms, 108 k-points, light settings) to 18 s (20 atoms, 338 k-points) on 16 vCPUs (AMD EPYC), summing to 71 s.", "Our DFT code, r²SCAN relaxation, 3 runs (spin-polarised): from 7 s (10 atoms, 7×7×7 k-mesh, 5 steps) to 52 s (20 atoms, 196 k-points, 5 steps) on 16 vCPUs, summing to 72 s.", "Our DFT code, r²SCAN single point with band energies (20 atoms, 338 k-points, bands at 98 k-points, spin-polarised): 39 s on 16 vCPUs (AMD EPYC)."]}}